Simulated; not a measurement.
{"formula": "Cs3Sn2(SO4)2Cl3", "space_group": "C2/m", "property": "spin–orbit splittings at the band edges", "method": {"name": "r²SCAN with spin–orbit coupling", "program": "dft", "known_error": "In our tests on 11 semiconductors with no atom heavier than tellurium, r²SCAN's split-off energies were typically 5% under the measured ones (in Carrier and Wei, arXiv:cond-mat/0403409), while its gaps are usually too narrow, and its spin splittings have had only one test against measurement (Sakano et al., arXiv:1205.3005)."}, "notes": ["The bands, and so the gap, were made self-consistent with spin–orbit coupling, with no atom moved.", "The crystal has an inversion, which with time reversal keeps every level twofold, so no band's spins are split.", "Coordinates of k are in the reciprocal axes of the conventional cell.", "The remaining notes are on the crystal's structure and ground state.", "The gap in r²SCAN is typically 20 to 30% too narrow, by our tests."], "structure": {"cell": {"a": 22.462, "b": 5.24, "c": 7.326, "beta": 97}, "sites": [["Cs", "2a", 0, 0, 0], ["Cs", "4i", 0.2043, 0, 0.2422], ["Sn", "4i", 0.4171, 0, 0.4105], ["S", "4i", 0.1674, 0, 0.7339], ["Cl", "2c", 0, 0, 0.5], ["Cl", "4i", 0.4109, 0, 0.7512], ["O", "4i", 0.1219, 0, 0.8599], ["O", "4i", 0.2287, 0, 0.8274], ["O", "8j", 0.16, 0.2305, 0.6091]], "relaxed_in": "r²SCAN", "starting_structure": "a calculated one from the Open Quantum Materials Database"}, "values": {"r²SCAN_gap_without_the_coupling_eV": 3.41, "r²SCAN_gap_with_the_coupling_eV": 3.37, "valence_top_at": "near k = (0.61, 0.49, −0.51)", "conduction_bottom_at": "zone-boundary point k = (1, 0, −0.5)", "valence_spin_splitting_meV": 0, "valence_spin_splitting_coefficient_α_eV_Å": 0, "conduction_spin_splitting_meV": 0, "conduction_spin_splitting_coefficient_α_eV_Å": 0}, "ground_state": {"method": "r²SCAN", "program": "dft", "energy_above_hull_meV_per_atom": 46, "magnetic_order": "none"}, "notes_on_the_results": {"notes": ["Without the coupling, neither edge is a threefold level that lies clear of the other bands, so no split-off energy is given."]}, "run_times": {"this_property": ["r²SCAN+SOC single point with band energies (18 atoms, 25 k-points, with a search for the band edges over many further k-points): 35 s on 16 vCPUs (Intel Xeon)."]}}